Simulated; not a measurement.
{"formula": "TbZnB5O10", "space_group": "P2_1/c", "property": "relaxed structure and formation energy", "method": {"name": "r²SCAN", "program": "our DFT code", "known_error": "On compounds of trivalent lanthanides with 4f in the core in our tests, it missed measured volumes by 1.5% and five formation enthalpies by 0.1 eV per atom on average. Its competing phases and elements may have used any of our builds. Put on one zero, their energies agreed within 0.13 meV per atom in nine of ten, but about one magnetic run in fifty ended in another state."}, "notes": ["A learned potential took the relaxation's first steps, and DFT finished it. No distortion of lower symmetry was looked for, except any that an order of spins or orbitals brings, so the crystal may be unstable against one.", "The hull is built from a list of measured and predicted phases of these elements, in the same method. Most of those were relaxed by a learned potential and then loosely by DFT, which in a few left the potential's cell as it was.", "A label such as B1 counts that element's sites, in the structure's order.", "Our list of phases has no other structure of this formula, so none was compared.", "Tb is calculated as trivalent, with its 4f electrons held in the core, so their moment and levels are left out. Its PAW file is pslibrary's, regenerated with an added f projector that was set by agreement with VASP.", "Holding 4f in the core leaves false steps in formation energy from one lanthanide to the next. In our tests against measurement, and relative to La₂O₃, the sesquioxides in plain r²SCAN are bound too weakly by 0.4 eV for each Pr, 0.25 for Nd and 0.1 for Sm, and too strongly by up to 0.1 for Tb to Er and 0.2 for Tm. Gd's and Lu's, with 4f in the valence, are 0.15 and 0.2 too weak on that scale. The steps are smaller in alloys. The energy above the hull mostly cancels these steps. A frozen 4f shell overstates the lanthanides' contraction. In our r²SCAN tests against measured cells, insulators' volumes were typically 2% too large with Pr or Nd and 1 to 2% too small with Dy to Tm, against 0.5% too large with Y, La or Lu. Tb's filled 4f level can really lie above the anions' bands, and narrow the gap greatly. Tb₂O₃'s measured optical gap is 3.8 eV (quoted by Gillen et al., arXiv:1208.0503), while in our test HSE06 gave 5.1 with Tb's 4f shell frozen.", "The gap in r²SCAN is usually too narrow, unless a real 4f level lies inside it."], "structure": {"cell": {"a": 8.549, "b": 7.595, "c": 12.277, "beta": 130.44}, "sites": [["Tb", "4e", 0.0553, 0.1825, 0.2392], ["Zn", "4e", 0.4804, 0.59, 0.8736], ["B", "4e", 0.0861, 0.6748, 0.6048], ["B", "4e", 0.1512, 0.6019, 0.9926], ["B", "4e", 0.2788, 0.0313, 0.0562], ["B", "4e", 0.3384, 0.5746, 0.2561], ["B", "4e", 0.4774, 0.1881, 0.9122], ["O", "4e", 0.0246, 0.731, 0.9789], ["O", "4e", 0.0951, 0.107, 0.9193], ["O", "4e", 0.1159, 0.5545, 0.8734], ["O", "4e", 0.1895, 0.7045, 0.2275], ["O", "4e", 0.2343, 0.5293, 0.6499], ["O", "4e", 0.3074, 0.5331, 0.1243], ["O", "4e", 0.3125, 0.0915, 0.8026], ["O", "4e", 0.3276, 0.6261, 0.5095], ["O", "4e", 0.4229, 0.1514, 0.4297], ["O", "4e", 0.4557, 0.1488, 0.1373]], "relaxed_in": "r²SCAN", "before_relaxation": {"source": "a measured one from the Crystallography Open Database", "space_group": "P2_1/c", "cell": {"a": 8.582, "b": 7.605, "c": 12.323, "beta": 130.47}, "sites": [["Tb", "4e", 0.0543, 0.1821, 0.2385], ["Zn", "4e", 0.4802, 0.5906, 0.8738], ["B", "4e", 0.0855, 0.6733, 0.6042], ["B", "4e", 0.1535, 0.6017, 0.995], ["B", "4e", 0.2775, 0.0329, 0.0551], ["B", "4e", 0.3414, 0.5753, 0.2576], ["B", "4e", 0.4766, 0.1878, 0.912], ["O", "4e", 0.0231, 0.7285, 0.9792], ["O", "4e", 0.095, 0.1072, 0.9192], ["O", "4e", 0.1176, 0.5529, 0.8751], ["O", "4e", 0.1932, 0.7066, 0.2292], ["O", "4e", 0.2332, 0.5291, 0.649], ["O", "4e", 0.31, 0.5327, 0.126], ["O", "4e", 0.3142, 0.0904, 0.804], ["O", "4e", 0.3262, 0.627, 0.5094], ["O", "4e", 0.4233, 0.1498, 0.4294], ["O", "4e", 0.4536, 0.1503, 0.1362]]}}, "values": {"formation_energy_eV_per_atom": -2.733, "energy_above_hull_meV_per_atom": 3, "band_gap_eV": 6.0, "gap_is_direct": false, "least_direct_gap_eV": 6.04, "density_g_per_cm3": 4.8, "volume_Å3_per_atom": 8.92, "magnetic_order_without_4f_moments": "none", "dimensions_of_bonding": 3, "is_polar": false, "nearest_neighbours_Å": {"B–O": 1.34, "Zn–O": 2.03, "Tb–O": 2.26}, "neighbours": {"Tb": "10 O at 2.26 to 2.88 Å", "Zn": "6 O (5 at 2.03 to 2.16 and 1 at 2.46 Å)", "B1, B3 and B4": "4 O at 1.46 to 1.50 Å", "B2 and B5": "3 O at 1.34 to 1.39 Å", "O1 and O7": "2 B at 1.37 to 1.46 Å (120 to 122° apart) and 1 Tb at 2.39 to 2.48 Å", "O2": "2 B at 1.47 and 1.48 Å (125° apart) and 2 Tb at 2.57 and 2.65 Å", "O3": "1 B at 1.34 Å and 2 Tb at 2.26 and 2.33 Å", "O4": "2 B at 1.46 and 1.47 Å (121° apart), 1 Tb at 2.38 Å and 1 Zn at 2.46 Å", "O5": "2 B at 1.49 and 1.50 Å (121° apart), 1 Zn at 2.16 Å and 1 Tb at 2.88 Å", "O6 and O10": "2 B at 1.37 to 1.49 Å (119 to 123° apart) and 1 Zn at 2.03 to 2.08 Å", "O8": "2 B at 1.36 and 1.50 Å (122° apart) and 1 Tb at 2.69 Å", "O9": "1 B at 1.37 Å, 2 Zn at 2.03 and 2.13 Å and 1 Tb at 2.42 Å"}, "shortest_distances_of_other_pairs_Å": {"Tb–B": 2.72, "Zn–Zn": 3.2, "Tb–Zn": 3.53, "Tb–Tb": 3.96}, "lowest_mixture_of_other_formulas": [{"formula": "TbB3O6", "space_group": "Pnma", "share_of_atoms": 0.588, "formation_energy_eV_per_atom": -3.003, "structure_is_from": "the Materials Project"}, {"formula": "Zn4B6O13", "space_group": "I-43m", "share_of_atoms": 0.271, "formation_energy_eV_per_atom": -2.308, "structure_is_from": "the Materials Project"}, {"formula": "ZnB4O7", "space_group": "Pbca", "share_of_atoms": 0.141, "formation_energy_eV_per_atom": -2.442, "structure_is_from": "the Materials Project"}], "energy_above_that_mixture_meV_per_atom": 3}, "measured": ["Measured at an unlisted temperature: a = 8.582 Å, b = 7.605 Å, c = 12.323 Å and β = 130.47° (Zeitschrift für Naturforschung B 51, 671, 1996; COD 7209488). The relaxed volume is 0.8% smaller. In the measured cell, the relaxed fractional coordinates put every atom within 0.03 Å of its measured place.", "Measured: volume 9.00 Å³/atom (diffraction)."], "notes_on_the_results": {"notes": ["Through its 10 O, Tb shares edges with 2 Tb, 1 Zn and 5 B, and corners with 2 Zn and 7 B. Through its 6 O, Zn shares edges with 1 Tb, 1 Zn and 2 B, and corners with 2 Tb and 6 B. Through its 3 to 4 O, each B shares edges with 0 to 2 Tb and 0 to 1 Zn, and corners with 1 to 2 Tb, 0 to 2 Zn and 2 to 4 B (B–O–B 119 to 125°).", "The formation energy is relative to hcp Tb (taken without spin, though weak 5d moments would lower that metal by about 20 meV per atom in r²SCAN with 4f frozen), hcp Zn, α-rhombohedral B and O₂ molecules.", "The relaxed crystal is itself among the listed phases, one from the Materials Project, and the Materials Project or the COD lists a sample in its space group.", "No moments survive from a start with parallel spins.", "The band gap is indirect, from a point near k = (0.13, 0.33, −0.22) to Γ. At their nearest, the two edges' k-points lie 0.30 Å⁻¹ apart. The least direct gap lies at Γ. Here k is in the reciprocal axes of the conventional cell."]}, "run_times": {"relaxation_and_ground_state": ["The learned potential PET-OMat, first guess at the structure, which DFT may not use (68 atoms): 29 s on 4 vCPUs (AMD EPYC).", "Our DFT code, r²SCAN single point, 2 runs (68 atoms): 20 s (3×3×3 k-mesh, spin-polarised) and 25 s (75 k-points) on 16 vCPUs (AMD EPYC).", "Our DFT code, r²SCAN relaxation (68 atoms, 3×3×3 k-mesh, 6 steps): 21 s on 16 vCPUs (AMD EPYC).", "Our DFT code, r²SCAN single point with band energies, 2 runs (68 atoms, 3×3×3 k-mesh): 22 s (bands at 25 k-points) and 37 s (bands at 69 k-points) on 16 vCPUs (AMD EPYC).", "Together these used 35 vCPU-minutes."]}}